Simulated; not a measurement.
{"formula": "RuAl2", "space_group": "Fddd", "property": "self-trapping of a carrier as a small polaron", "of": {"carrier": "hole"}, "method": {"name": "r²SCAN supercell at one k-point, searched from several distortions in PBEsol, with the carrier's self-interaction avoided by taking its energy from an orbital of the distorted, neutral cell and its forces from a run with a twentieth of it", "program": "VASP 6.6.1, with our DFT code for the permittivities", "known_error": "In 34 cases in oxides and halides, of which only three were free holes, it agreed with measurement on whether a carrier traps itself."}, "notes": ["The remaining notes are on the crystal's structure and ground state.", "In an intermetallic compound, boride, carbide or silicide of a transition metal, the gap in r²SCAN can be too wide as well as too narrow."], "caution": "Some of these results are doubtful; see the notes after them.", "structure": {"origin_choice": 2, "cell": {"a": 4.707, "b": 7.979, "c": 8.783}, "sites": [["Ru", "8a", 0.125, 0.125, 0.125], ["Al", "16f", 0.125, 0.454, 0.125]], "relaxed_in": "r²SCAN", "starting_structure": "a calculated one from the Materials Project"}, "values": {"trapping_energy_eV": 0.0}, "ground_state": {"method": "r²SCAN", "program": "our DFT code", "energy_above_hull_meV_per_atom": 0, "magnetic_order": "none"}, "notes_on_the_results": {"notes": ["The supercell has 72 atoms, and its images lie 9.9 Å apart. In that cell, at one mean-value k-point, away from Γ, VASP relaxed six starting distortions with PBEsol, in which none bound the hole, and then the likeliest of them with r²SCAN. In r²SCAN, at that k-point, the undistorted cell's highest filled orbital is 60% on Ru and 40% on Al, counting only what lies within spheres about the atoms.", "No self-trapped hole was found. From the likeliest starting structure it spread too far to count as localised in both functionals, even when the forces that it exerts on the atoms were artificially increased. So the trapping energy is given as 0. A large polaron, wider than the cell, isn't ruled out.", "A starting distortion around a single atom was calculated for Ru and Al. Much of the valence-band top lies on Ru."]}, "run_times": {"this_property": ["Our DFT code, r²SCAN single point (6 atoms, 5×5×5 k-mesh): 5 s on 4 vCPUs (AMD EPYC).", "Our DFT code, r²SCAN DFPT Γ-point phonons, permittivity and Born charges with their ground state (6 atoms, 256 k-points, further k-points of its own for the field's response): 17 s on 16 vCPUs (AMD EPYC)."]}}